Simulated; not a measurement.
{"formula": "CaZn3", "space_group": "Cmcm", "property": "relaxed structure and formation energy", "method": {"name": "r²SCAN", "program": "dft", "known_error": "On alloys and other crystals with few anions or none in our tests, it missed measured formation enthalpies by 0.05 eV per atom and volumes by 1.5% on average. Its competing phases and elements may have used any of our builds. Put on one zero, their energies agreed within 0.13 meV per atom in nine of ten, but about one magnetic run in fifty ended in another state."}, "notes": ["A learned potential took the relaxation's first steps, and DFT finished it. No distortion of lower symmetry was looked for, except any that an order of spins or orbitals brings, so the crystal may be unstable against one.", "The hull is built from a list of measured and predicted phases of these elements, in the same method. Most of those were relaxed by a learned potential and then loosely by DFT, which in a few left the potential's cell as it was.", "The states at the Fermi level are averaged over about 0.1 eV.", "A label such as Zn1 counts that element's sites, in the structure's order.", "The formation energy is relative to fcc Ca and hcp Zn."], "values": {"formation_energy_eV_per_atom": -0.263, "energy_above_hull_meV_per_atom": 28, "cohesive_energy_eV_per_atom": 1.89, "band_gap_eV": 0.0, "states_at_fermi_level_per_eV_per_atom": 0.47, "unenhanced_sommerfeld_coefficient_mJ_per_K2_per_mol_of_atoms": 1.11, "density_g_per_cm3": 5.24, "volume_Å3_per_atom": 18.72, "magnetic_order": "none", "dimensions_of_bonding": 3, "is_polar": false, "nearest_neighbours_Å": {"Zn–Zn": 2.57, "Ca–Zn": 2.94}, "neighbours": {"Ca": "15 Zn at 2.94 to 3.68 Å and 2 Ca at 3.76 Å", "Zn1": "6 Zn (2 at 2.63 and 4 at 2.67 Å) and 3 Ca (1 at 2.94 and 2 at 3.01 Å)", "Zn2": "5 Zn at 2.57 to 2.75 Å and 5 Ca (2 at 3.10, 1 at 3.18 and 2 at 3.29 Å)"}, "lowest_mixture_of_other_formulas": [{"formula": "CaZn2", "space_group": "Imma", "share_of_atoms": 0.5, "formation_energy_eV_per_atom": -0.318, "structure_is_from": "the Materials Project"}, {"formula": "CaZn5", "space_group": "P6/mmm", "share_of_atoms": 0.5, "formation_energy_eV_per_atom": -0.263, "structure_is_from": "the Materials Project"}], "energy_above_that_mixture_meV_per_atom": 28}, "structure": {"cell": {"a": 4.379, "b": 10.005, "c": 6.835}, "sites": [["Ca", "4c", 0, 0.0784, 0.25], ["Zn", "4c", 0, 0.7847, 0.25], ["Zn", "8f", 0, 0.3691, 0.0623]], "relaxed_in": "r²SCAN", "before_relaxation": {"source": "a calculated one from the Alexandria database", "space_group": "Cmcm", "cell": {"a": 4.397, "b": 9.981, "c": 7.074}, "sites": [["Ca", "4c", 0, 0.0754, 0.25], ["Zn", "4c", 0, 0.7809, 0.25], ["Zn", "8f", 0, 0.3675, 0.0623]]}}, "notes_on_the_results": {"notes": ["Another structure of this formula, one from Alexandria in space group Pnma, lies 3 meV per atom below the crystal, which counts as a tie, and has nearly the same volume.", "No lower state came from starting with parallel spins."]}, "run_times": {"relaxation_and_ground_state": ["The learned potential PET-MAD, first guess at the structure, which DFT may not use (8 atoms): 10 s on 4 vCPUs (AMD EPYC).", "r²SCAN single point, 5 runs (8 atoms): from 8 s (240 k-points, light settings) to 19 s (600 k-points) on 4 vCPUs (AMD EPYC), summing to 69 s.", "r²SCAN relaxation (8 atoms, 240 k-points, 5 steps): 10 s on 16 vCPUs (AMD EPYC).", "r²SCAN single point with band energies (8 atoms, 288 k-points, bands at 262 k-points): 8 s on 16 vCPUs (AMD EPYC).", "Together these used 10 vCPU-minutes."]}}